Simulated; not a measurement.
{"conductor": "CoSi2 (fluorite)", "grain_boundary": "asymmetric 61.9° boundary (1 -5 5)/(-7 -1 1) (Σ17)", "guest": "F", "series": ["3.96 guests per nm² at the asymmetric 61.9° boundary (1 -5 5)/(-7 -1 1) (Σ17) of CoSi2 (fluorite)"], "method_of_the_energies": "Plane-wave PAW DFT in our DFT code, at 0 K, without vibrations or spin–orbit coupling. The periodic cell has 248 atoms, and two boundaries about 15 Å apart, which an inversion makes alike. r²SCAN relaxed its atoms (to 0.015 eV/Å, on a coarser mesh, and without the program's test for saddles) and its third vector. The energies are single points on a mesh of 20 k-points in the whole zone, in a single layer along the normal, with a Gaussian smearing of 0.15 eV extrapolated to none, and with the search for lower electronic states on. Those in PBEsol and RPBE are on r²SCAN's structures, scaled evenly to each method's own bulk volume. The plane waves fade out smoothly around 570 eV in r²SCAN, 510 eV in PBEsol and 510 eV in RPBE. The segregation energy is the mean cost of moving a guest to the boundary from the perfect crystal, so a negative one favours the boundary. In the perfect crystal the guest is taken as an added atom, and has the lowest of 4 forms that r²SCAN relaxed, in holes that a learned potential proposed, or from starts based on forms that our separate searches had found in other cells. That cell is fixed, and has 144 sites and 80 k-points. Any of the host's formula units that are gained or lost count at the bulk's energy. The clean boundary has the same cutoffs and k-points.", "method_of_the_resistance": "Landauer transmission at zero bias between two semi-infinite perfect crystals, from plane-wave PAW DFT in our DFT code, in r²SCAN, PBEsol and LAK (the meta-GGA of Lebeda, Aschebrock and Kümmel), all on one structure. The junction's potential comes from a slab of 364 atoms, with about 15 Å or more of each crystal, k-points that span 38 Å or more, a Gaussian smearing of 0.1 eV and no search for lower electronic states. Each crystal's potential comes from a bulk run of its own. The plane waves fade out smoothly around 570 eV in r²SCAN, 510 eV in PBEsol and 570 eV in LAK. The conductance per area, G, is averaged over the electrons' energies at 300 K, with the atoms at rest, and is summed over 58 inequivalent k-points in r²SCAN, on a fixed mesh of 14×8. With G₁ and G₂ the perfect crystals' ballistic conductances, the specific resistance is 1/G − (1/G₁ + 1/G₂)/2, a formula that takes the arriving electrons' directions to be randomised. 1 fΩ m² is 10⁻¹⁵ Ω m². The junction is one boundary of the periodic cell, cut midway to the next on each side, and not relaxed again. The program's second, refined self-consistent run was left out.", "structure_found_by": "The clean boundary is the lowest that r²SCAN relaxed after a search on learned potentials. Each of its repeats was given 4 guests. 4 independent searches, and one more from their best, made 6,833 trials on the learned PET-MAD-XS, many with annealing, that varied the guests' places and the host's atoms. The learned PET-MAD ranked the best, and another learned potential annealed the lowest again. r²SCAN relaxed 18 candidates, and this is the lowest that ended soundly, as the relaxation's mesh ranked them. No larger repeat was tried, and the search kept the boundary to a layer about 10 Å thick. The host could rebuild, so the added resistance includes any change of the host's own form, and the segregation energy any gain that the clean boundary's search had missed.", "tests": "For three lone O and C atoms at such boundaries in Ru and Cu, finer meshes at the boundary changed the segregation energy by at most 0.025 eV (2.5%). A finer sum over k-points, with 15 Å of each crystal in place of 11, changed the added resistance by at most 3% of itself. Thicker grains weren't tested with a guest. Without one, grains about 1.7 times as thick changed the resistance by 7% in MoSi2, by 4% in Cu and by under 2% in seven other conductors. On 15 ordered grain boundaries in 11 conductors, 25 Å of each crystal in the slab changed the resistance by at most 0.5%. As a second code, SIESTA with TBtrans repeated 21 of our smaller general boundaries and faults in PBEsol, on the same structures and by the same formula. Of those, 9 had guests, and all were drawn at random. Our DFT code's whole resistance differed from SIESTA's by a median 0.9%, and by at most 19%.", "lab_check": "We found no usable measurement of what a known amount of an impurity adds to a boundary's resistance. On elemental metals' clean boundaries this method missed its lab check, as in earlier studies, since real polycrystals resisted up to several times as much. These energies haven't been compared with measurements.", "geometry": {"chosen": "At random, from the boundaries with unlike planes on the two sides that fit a small periodic cell, are turned by over 15° and lie over 10° from a symmetric one, leaving out those near Σ3 to Σ11. It stands for a general boundary, but isn't a draw from a real film's.", "lower grain": {"plane": "(1 -5 5)", "along_x": "[0 -1 -1]"}, "upper grain": {"plane": "(-7 -1 1)", "along_x": "[0 -1 -1]"}, "disorientation_deg": 61.9, "that_smallest_equivalent_rotation's_axis_from_the_boundary's_normal_deg": 37, "sigma": 17, "largest_strain_of_either_grain_in_the_plane_percent": 0.0, "r²SCAN_lattice_constants_A": [5.316, 5.316, 5.316]}, "doubts": ["Some of these results are doubtful; see the notes after them."], "guests_per_nm2": 3.96, "segregation_energy_eV": {"r²SCAN": -1.81, "PBEsol": -1.79, "RPBE": -1.85}, "resistance": {"r²SCAN": {"specific_resistance_fOhm_m2": 3.42, "conductance_per_fOhm_m2": 0.2138, "perfect_crystal's_ballistic_conductance_per_fOhm_m2": {"lower grain": 0.8, "upper grain": 0.792}, "percent_of_channels_reflected": {"lower grain": 73.3, "upper grain": 73.0}, "percent_that_must_reflect_for_want_of_a_channel_at_the_same_wavevector_of_this_cell": {"lower grain": 6.0, "upper grain": 5.0}, "change_in_the_resistance_on_every_other_k_point_percent": -0.3}, "PBEsol": {"specific_resistance_fOhm_m2": 3.21, "conductance_per_fOhm_m2": 0.2243, "perfect_crystal's_ballistic_conductance_per_fOhm_m2": {"lower grain": 0.806, "upper grain": 0.801}, "percent_of_channels_reflected": {"lower grain": 72.2, "upper grain": 72.0}, "percent_that_must_reflect_for_want_of_a_channel_at_the_same_wavevector_of_this_cell": {"lower grain": 6.0, "upper grain": 5.0}, "change_in_the_resistance_on_every_other_k_point_percent": -0.2}, "LAK": {"specific_resistance_fOhm_m2": 3.63, "conductance_per_fOhm_m2": 0.2042, "perfect_crystal's_ballistic_conductance_per_fOhm_m2": {"lower grain": 0.796, "upper grain": 0.784}, "percent_of_channels_reflected": {"lower grain": 74.3, "upper grain": 74.0}, "percent_that_must_reflect_for_want_of_a_channel_at_the_same_wavevector_of_this_cell": {"lower grain": 6.0, "upper grain": 5.0}, "change_in_the_resistance_on_every_other_k_point_percent": -0.1}}, "its_range_across_methods_as_percent_of_their_mean": 12.2, "resistivity_that_one_such_boundary_across_a_line_every_10_nm_would_add_uOhm_cm": {"r²SCAN": 34.2, "PBEsol": 32.1, "LAK": 36.3}, "the_clean_boundary": {"r²SCAN_energy_J_m2": 1.13, "specific_resistance_fOhm_m2": {"r²SCAN": 2.97, "PBEsol": 2.86, "LAK": 3.09}}, "added_resistance": {"fOhm_m2": {"r²SCAN": 0.45, "PBEsol": 0.36, "LAK": 0.54}, "as_percent_of_the_clean": {"r²SCAN": 15.3, "PBEsol": 12.5, "LAK": 17.5}, "agreement": "Every method has the resistance rise.", "fOhm_m2_on_every_other_k_point": {"r²SCAN": 0.39, "PBEsol": 0.3, "LAK": 0.5}}, "the_boundary": {"about": "In r²SCAN, against the perfect crystal with as many atoms. An atom is disturbed if its dozen or so nearest neighbours lie, as a root mean square, over 0.23 Å from their places on either side, where one of the wrong element counts as missing. Those counts, the distances and the holes are of the host's atoms alone. A guest's neighbours reach to 1.25 times its shortest bond to another element, allowing for the atoms' sizes.", "guests": [{"height_over_the_boundary's_plane_A": -1.7, "neighbours_A": [["Si", 1.64]], "Voronoi_volume_A3": 14.3, "Bader_charge_e": -0.91}, {"height_over_the_boundary's_plane_A": -0.2, "neighbours_A": [["Si", 1.62]], "Voronoi_volume_A3": 16.8, "Bader_charge_e": -0.9}, {"height_over_the_boundary's_plane_A": -0.2, "neighbours_A": [["Si", 1.62]], "Voronoi_volume_A3": 16.7, "Bader_charge_e": -0.9}, {"height_over_the_boundary's_plane_A": -1.6, "neighbours_A": [["Si", 1.65]], "Voronoi_volume_A3": 14.8, "Bader_charge_e": -0.91}], "the_guest_in_the_bulk": {"sort": "an added atom, 0.9 Å from a site of Co, which leaves 1 Co over 1 Å from any site", "neighbours_A": [["Si", 1.86], ["Si", 1.87]], "Voronoi_volume_A3": 13.9, "Bader_charge_e": -0.99}, "host's_atoms_gained_by_each_repeat": 3, "with_the_guests": {"repeat's_area_A2": 100.9, "excess_volume_A3_per_A2": 0.5, "disturbed_atoms_per_nm2": 57.5, "thickness_of_their_layer_A": 8.7, "change_in_pairs_within_2.48_A_per_nm2": {"Si–Si": 8.9, "Si–Co": -12.9, "Co–Co": 0.0}, "shortest_distances_A": {"Si–Si": {"here": 2.32, "in_the_bulk": 2.66}, "Si–Co": {"here": 2.18, "in_the_bulk": 2.3}, "Co–Co": {"here": 2.56, "in_the_bulk": 3.76}}, "roomiest_hole's_distance_to_its_atoms_A": {"here": 2.69, "in_the_bulk": 2.3}}, "clean": {"repeat's_area_A2": 100.9, "excess_volume_A3_per_A2": 0.18, "disturbed_atoms_per_nm2": 66.4, "thickness_of_their_layer_A": 9.1, "change_in_pairs_within_2.48_A_per_nm2": {"Si–Si": 5.9, "Si–Co": -12.9, "Co–Co": 0.0}, "shortest_distances_A": {"Si–Si": {"here": 2.29, "in_the_bulk": 2.66}, "Si–Co": {"here": 2.17, "in_the_bulk": 2.3}, "Co–Co": {"here": 2.54, "in_the_bulk": 3.76}}, "roomiest_hole's_distance_to_its_atoms_A": {"here": 2.3, "in_the_bulk": 2.3}}}, "structure": {"repeat_in_the_plane_A": [[7.5173, 0.0, 0.0], [1.8793, 13.4211, 0.0]], "lower_crystal": {"fills_the_heights_below_A": 0.0, "vectors_A": [[-3.7586, 0.0, 0.0], [-1.8793, -13.4211, 0.0], [0.0, 5.2632, 0.7443]], "atoms_A": [["Co", 3.759, 10.79, -0.372], ["Si", 1.879, 12.105, -0.186], ["Si", -1.879, 14.737, 0.186]]}, "atoms_between_A": [["Si", 7.517, 1.326, 0.19], ["Si", 3.758, 1.331, 0.195], ["Co", 1.875, 2.67, 0.395], ["Co", 5.641, 2.672, 0.396], ["Si", 3.756, 3.999, 0.592], ["Si", 7.518, 4.006, 0.607], ["Si", 3.761, 6.559, 0.912], ["Si", 7.519, 6.556, 0.921], ["Co", 1.879, 7.85, 1.155], ["Co", 5.641, 7.85, 1.162], ["Si", 3.759, 9.189, 1.258], ["Si", 7.519, 9.191, 1.259], ["Si", 3.759, 11.815, 1.621], ["Si", 7.521, 11.814, 1.626], ["Co", 5.64, 13.15, 1.88], ["Co", 1.88, 13.155, 1.887], ["Si", 5.639, 1.092, 2.021], ["Si", 1.878, 1.092, 2.023], ["Si", 5.638, 3.744, 2.424], ["Si", 1.876, 3.734, 2.432], ["Co", 3.755, 5.054, 2.676], ["Co", 7.515, 5.066, 2.714], ["Si", 1.866, 6.349, 2.928], ["Si", 5.645, 6.35, 2.934], ["Si", 1.898, 8.871, 3.114], ["Si", 5.625, 8.87, 3.116], ["Co", 3.763, 10.194, 3.306], ["Si", 5.633, 11.504, 3.321], ["Co", 7.522, 10.195, 3.322], ["Si", 1.89, 11.504, 3.324], ["Si", 3.757, 1.034, 3.678], ["Si", 7.518, 1.035, 3.692], ["Co", 5.62, 2.208, 4.074], ["Co", 1.894, 2.195, 4.091], ["Si", 7.52, 3.453, 4.397], ["Si", 3.751, 3.496, 4.45], ["Si", 3.751, 6.045, 4.66], ["Si", 7.519, 6.011, 4.798], ["Si", 7.515, 8.65, 4.874], ["Si", 3.759, 8.737, 5.012], ["F", 7.518, 12.907, 5.023], ["Co", 5.615, 10.122, 5.075], ["Co", 1.916, 10.122, 5.08], ["F", 3.768, 12.9, 5.096], ["Co", 5.617, 7.454, 5.284], ["Co", 1.891, 7.46, 5.286], ["Si", 7.523, 11.333, 5.495], ["Si", 3.765, 11.328, 5.59], ["Si", 5.588, 3.154, 6.185], ["Si", 1.933, 3.141, 6.22], ["Co", 7.518, 4.384, 6.427], ["Co", 3.765, 4.64, 6.465], ["F", 7.453, 0.404, 6.57], ["F", 3.839, 0.386, 6.572], ["Si", 5.777, 5.649, 6.743], ["Si", 1.746, 5.651, 6.751], ["Si", 3.761, 7.044, 6.967], ["Si", 7.548, 8.169, 7.184], ["Si", 5.732, 9.873, 7.345], ["Si", 1.812, 9.86, 7.36], ["Si", 7.534, 11.536, 7.804], ["Si", 3.772, 11.748, 7.912], ["Co", 5.635, 7.64, 8.111], ["Si", 0.218, 0.126, 8.138], ["Si", 3.572, 0.121, 8.145], ["Co", 1.905, 7.586, 8.164], ["Si", 5.64, 2.027, 8.304], ["Si", 1.899, 2.03, 8.445], ["Si", 3.687, 3.904, 8.635], ["Si", 7.599, 3.888, 8.636], ["Co", 1.866, 11.469, 9.057], ["Co", 5.679, 11.463, 9.057], ["Si", 5.663, 5.74, 9.323], ["Co", 7.527, 13.306, 9.333], ["Si", 1.882, 5.582, 9.356], ["Si", 3.769, 7.445, 9.584], ["Si", 7.539, 7.405, 9.603], ["Co", 7.483, 1.735, 9.665], ["Co", 3.814, 1.74, 9.673], ["Si", 5.637, 9.257, 9.927], ["Si", 1.916, 9.259, 9.934], ["Co", 5.651, 3.547, 10.079], ["Si", 3.771, 11.144, 10.401], ["Si", 7.531, 11.065, 10.411], ["Co", 3.808, 5.308, 10.526], ["Co", 7.496, 5.289, 10.534], ["Si", 1.955, 13.013, 10.798], ["Si", 5.595, 13.013, 10.8], ["Si", 1.893, 1.431, 11.081], ["Si", 5.651, 1.411, 11.151], ["Co", 7.539, 8.973, 11.206], ["Co", 3.774, 9.018, 11.211], ["Si", 3.7, 3.237, 11.512], ["Si", 7.608, 3.228, 11.515], ["Si", 1.896, 5.096, 11.884], ["Si", 5.647, 5.181, 11.939], ["Co", 7.533, 12.74, 11.964], ["Co", 3.775, 12.751, 12.053], ["Si", 3.775, 6.937, 12.226], ["Si", 7.535, 6.914, 12.241], ["Si", 5.654, 8.78, 12.564], ["Si", 1.897, 8.769, 12.569], ["Co", 5.653, 3.025, 12.693], ["Co", 1.896, 2.969, 12.796], ["Si", 7.538, 10.594, 12.925], ["Si", 3.777, 10.61, 12.939], ["Si", 1.88, 12.454, 13.342], ["Si", 5.668, 12.461, 13.342], ["Co", 1.9, 6.675, 13.522], ["Co", 5.652, 6.716, 13.557], ["Si", 5.658, 0.896, 13.691], ["Si", 1.903, 0.882, 13.735], ["Si", 7.515, 2.73, 14.076], ["Si", 3.792, 2.731, 14.078], ["Co", 5.661, 10.355, 14.234], ["Co", 1.894, 10.346, 14.236], ["Si", 5.658, 4.581, 14.444], ["Si", 1.902, 4.561, 14.466], ["Si", 7.541, 6.418, 14.838], ["Si", 3.769, 6.421, 14.839], ["Co", 7.515, 0.624, 15.004], ["Co", 3.804, 0.625, 15.009], ["Si", 1.904, 8.249, 15.212], ["Si", 5.66, 8.273, 15.224]], "upper_crystal": {"fills_the_heights_above_A": 15.383, "vectors_A": [[-3.7586, 0.0, 0.0], [1.8794, -13.4211, 0.0], [0.0, 3.6842, 0.7443]], "atoms_A": [["Co", 5.659, 9.302, 19.477], ["Si", 3.78, 9.565, 18.175], ["Si", 0.021, 10.092, 15.57]]}}, "notes_on_the_results": {"doubts": ["The host has changed its form, which the added resistance includes. With the guests taken out again, r²SCAN relaxes it to 5.97 eV a repeat above the clean form, where it has 2.69 fΩ m² against the clean form's 2.97.", "Fewer than two of the independent searches ended on a form that r²SCAN puts within 0.03 J/m² of this one, so a lower one may well exist.", "In PBEsol: a crystal's potential in the slab strays from its bulk's by over 0.15 eV somewhere, so the slab may be too short.", "Of the clean boundary. In r²SCAN, PBEsol and LAK: a crystal's potential in the slab strays from its bulk's by over 0.15 eV somewhere, so the slab may be too short."]}, "run_times": ["search for the boundary's low forms, on the learned potentials PET-MAD-XS and PET-MAD, 5 runs: 6,064 to 6,138 s each on 32 vCPUs (AMD EPYC, Intel Xeon).", "anneals by molecular dynamics, and relaxations with a learned potential, and not DFT (242 atoms): 690 s on one shared H100.", "r²SCAN relaxation of a form of the boundary, in our DFT code, 18 runs (242 to 248 atoms): 16 to 25 s each on one H100.", "r²SCAN single points of the grains' perfect crystals, in our DFT code (3 atoms): 13 s on 16 vCPUs (Intel Xeon 6975P-C).", "r²SCAN relaxation of the clean boundary, in our DFT code (234 atoms): 72 s on 16 vCPUs (AMD EPYC).", "relaxations of the guest in the perfect crystal's holes, on the learned potential PET-MAD (145 atoms): 302 s on 32 vCPUs (AMD EPYC).", "r²SCAN relaxation of the guest in the perfect crystal, in our DFT code, 4 runs (145 atoms): 12 to 14 s each on one H100.", "r²SCAN single point of the perfect supercell, in our DFT code, 2 runs (144 atoms): 9 to 49 s each on one H100.", "r²SCAN single point of the guest in the perfect crystal, in our DFT code (145 atoms): 88 s on one H100.", "PBEsol relaxation of the bulk, in our DFT code (3 atoms): 7 s on 16 vCPUs (AMD EPYC).", "PBEsol single point of the guest in the perfect crystal, in our DFT code (145 atoms): 42 s on one H100.", "PBEsol single point of the perfect supercell, in our DFT code (144 atoms): 26 s on one H200.", "RPBE relaxation of the bulk, in our DFT code (3 atoms): 10 s on 16 vCPUs (AMD EPYC).", "RPBE single point of the guest in the perfect crystal, in our DFT code (145 atoms): 46 s on one H100.", "RPBE single point of the perfect supercell, in our DFT code (144 atoms): 36 s on one H200.", "r²SCAN single point of the bicrystal with its guests, in our DFT code (248 atoms): 128 s on one H100.", "r²SCAN single points of the grains' perfect crystals, in our DFT code (3 atoms): 16 s on one H100.", "PBEsol single point of the bicrystal with its guests, in our DFT code (248 atoms): 51 s on one H100.", "PBEsol single points of the grains' perfect crystals, in our DFT code (3 atoms): 12 s on one H100.", "RPBE single point of the bicrystal with its guests, in our DFT code (248 atoms): 61 s on one H100.", "RPBE single points of the grains' perfect crystals, in our DFT code (3 atoms): 12 s on one H100.", "r²SCAN single point of the bicrystal, in our DFT code (234 atoms): 84 s on one H100.", "PBEsol single point of the bicrystal, in our DFT code (234 atoms): 28 s on one H100.", "RPBE single point of the bicrystal, in our DFT code (234 atoms): 45 s on one H100.", "r²SCAN transmission in our DFT code, 3 runs (357 to 364 atoms): 202 to 219 s each on one H100.", "PBEsol transmission in our DFT code, 2 runs (357 to 364 atoms): 174 to 183 s each on one H100.", "LAK transmission in our DFT code, 2 runs (357 to 364 atoms): 200 to 203 s each on one H100.", "r²SCAN relaxation of the boundary with its guests taken out again, in our DFT code (240 atoms): 22 s on one H100."]}